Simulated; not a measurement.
{"material": "amorphous SiO₂/largely crystalline HfO₂ with an oxide layer of 75% In and 25% La", "family": "dipole layers between amorphous silica and largely crystalline hafnia", "design": {"dopant": "La", "codopant": "In", "share": 75}, "added_cations_1e14_per_cm2": {"In": 5.44, "La": 1.81}, "method": "Learned potentials made this structure. NEP89 quenched the two films, and PET-MAD relaxed them, and then, with every mass set to 25 u, melted the middle of the stack at 5000 K, held it at 3200 K for 4.5 ps, cooled it to 1400 K in 9 ps and then to 100 K, and relaxed it. r²SCAN at 500 eV (PAW, Γ point, dipole correction) then relaxed it for up to 12 steps, towards 0.12 eV/Å. Atoms tagged 0 stayed where the potentials put them, and those tagged 2 moved as one body. The undoped stacks' and crystalline oxides' values were calculated beforehand in the DFT code, with the same PAW files. A threshold shift is the vacuum step of a blank, which is the same stack with a layer of HfO₂, less this stack's.", "check_against_measurements": "This method missed its check: for six elements, differences between mean shifts were 0.32 V off, where 0.25 was allowed and predicting no change gives 0.44. That supports a large change's direction, and not its size. The other quantities are unchecked. No measured shift was compared for In.", "limits": "There is no silicon channel, gate metal or fixed charge, and the layer was put at the interface by hand. The potentials have no explicit long-range electrostatics. PET-MAD's energies favour large dipoles more than r²SCAN's do, so it probably exaggerates differences between layers. The slab's free faces can set its gap. The melt's height is fixed by an assumed volume for each oxide, which the added thickness mostly repeats.", "note": "This is one small glass. Its step scatters from glass to glass by 0.6 to 1.2 V, depending on the layer, so only the mean of many is a prediction. A state's shares are as the DFT code divides it among the atoms, and another division would give other shares.", "zero_of_the_shifts": "The blank only adds HfO₂ to HfO₂, which should shift nothing, yet its vacuum step lies 0.26 ± 0.05 V from that of the stack with no layer, for an unknown cause. So the zero of these shifts is unsure by about that much, and those from the blank were mostly more negative than the measured ones. This layer's mean shift is negative from the blank and positive from the stack with no layer, so the calculation doesn't show which way it moves a threshold.", "threshold_shift_of_all_cells_V": {"mean": -0.252, "standard_error": 0.069, "cells": 127, "mean_from_the_stack_with_no_layer": 0.016}, "r2SCAN": {"vacuum_step_hafnia_less_silica_eV": -0.818, "slab_gap_eV": 3.112, "highest_filled_state_shares": {"Si": 0.0, "O": 0.95, "Hf": 0.03, "La": 0.0, "In": 0.01}, "lowest_empty_state_shares": {"Si": 0.05, "O": 0.56, "Hf": 0.03, "La": 0.01, "In": 0.36}, "threshold_shift_V": -1.014, "largest_force_left_eV_per_angstrom": 0.084, "dopants": {"In": {"effective_coordination_number": 4.66, "oxygen_bond_angstrom": 2.13, "share_of_its_oxygens_on_Si": 0.45, "share_of_its_oxygens_on_Hf": 0.6}, "La": {"effective_coordination_number": 5.34, "oxygen_bond_angstrom": 2.443, "share_of_its_oxygens_on_Si": 0.29, "share_of_its_oxygens_on_Hf": 0.86}}, "Si_O_Si_bridges": 41, "oxygens_on_one_Si": 15, "O_O_bonds": 0}, "structure_from_the_learned_potentials": {"cell_angstrom": [10.5, 10.5, 29.0], "elements": "Si O O O O Si O Si O O O O O O O O Si O O O O Si Si O Si Si Si Si O O O O O O O O O Si O O O Si Si O O O Si O Si Si Si Si O O Si O O O O O O O Si Si O O Si Si O Si O O Hf O O O Hf O O Hf O Hf Hf Hf O O O Hf Hf Hf O O O O O O O O O O O Hf O Hf Hf O O O Hf Hf O Hf O Hf O O O O O Hf Hf O O O O O Hf O O O O Hf Hf O Hf O O O O O O O Hf Hf O La O O La O In In O In In O O In O O In O O O", "tags": "11111001100110100000000001110111011111111100100110011011011010110000000121211111112121121212121212212222112111111121222221222111221221112222122211111111111111111111", "positions_angstrom": [[1.349, 8.983, 11.036], [7.007, 4.505, 11.999], [9.034, 1.518, 11.889], [2.616, 7.896, 11.179], [4.318, 0.367, 10.363], [8.188, 0.898, 6.821], [1.486, 5.811, 5.173], [4.495, 1.214, 11.764], [8.619, 9.082, 10.378], [5.612, 6.841, 7.169], [10.018, 4.666, 8.432], [8.604, 3.553, 10.264], [0.194, 7.879, 10.748], [2.063, 1.444, 7.792], [1.954, 8.44, 15.245], [3.98, 1.221, 5.844], [5.26, 0.381, 6.415], [0.76, 6.857, 7.488], [5.217, 0.581, 8.015], [10.128, 4.132, 5.925], [8.543, 2.496, 7.148], [6.962, 6.324, 7.968], [1.515, 7.2, 6.082], [6.756, 0.891, 6.009], [4.861, 9.972, 9.123], [2.354, 6.258, 11.117], [9.764, 2.497, 10.765], [1.105, 3.22, 17.826], [9.312, 0.175, 5.847], [3.286, 0.816, 12.685], [8.634, 6.286, 10.937], [3.758, 5.511, 11.645], [3.102, 7.544, 6.295], [1.002, 9.667, 12.486], [4.52, 2.873, 11.587], [5.952, 0.965, 12.542], [6.211, 9.323, 9.705], [1.052, 4.25, 12.736], [1.543, 10.149, 9.912], [10.436, 1.672, 9.499], [6.776, 5.449, 9.376], [0.396, 5.113, 15.496], [1.259, 4.335, 5.886], [4.125, 8.691, 8.43], [1.805, 5.745, 9.666], [7.865, 5.227, 7.102], [2.407, 1.551, 6.162], [9.938, 9.645, 15.139], [9.15, 7.792, 11.241], [0.943, 5.465, 8.309], [9.067, 4.085, 7.181], [7.678, 9.163, 9.095], [10.108, 1.319, 17.188], [0.387, 9.993, 7.712], [2.608, 7.184, 16.048], [7.589, 3.306, 14.779], [1.448, 0.438, 5.466], [0.165, 4.32, 14.069], [4.932, 4.462, 13.828], [7.754, 7.709, 8.4], [0.392, 3.337, 11.565], [8.077, 10.421, 8.167], [7.745, 4.936, 10.624], [3.982, 4.091, 12.543], [0.643, 8.482, 5.529], [5.111, 9.277, 6.09], [0.287, 9.986, 6.088], [4.492, 8.036, 6.973], [2.027, 2.975, 5.428], [0.948, 0.635, 8.713], [1.867, 4.512, 7.389], [2.515, 3.669, 13.08], [8.328, 9.72, 22.289], [4.278, 0.95, 18.576], [4.447, 9.713, 23.775], [10.298, 8.573, 17.902], [2.402, 0.904, 19.46], [4.218, 7.184, 15.778], [4.847, 8.99, 13.595], [5.826, 7.983, 16.818], [2.185, 2.063, 17.602], [1.652, 8.476, 19.006], [0.493, 0.958, 23.386], [7.36, 4.288, 19.15], [7.213, 0.971, 22.006], [9.295, 4.993, 18.911], [7.299, 3.596, 17.302], [5.745, 0.966, 23.4], [4.068, 4.168, 19.099], [3.085, 6.204, 22.295], [5.43, 8.428, 18.794], [1.638, 9.706, 23.813], [2.527, 0.66, 15.322], [4.447, 6.208, 23.777], [5.722, 3.146, 19.672], [1.64, 6.203, 23.814], [2.33, 10.001, 17.806], [6.893, 6.22, 23.827], [1.642, 2.705, 23.813], [1.889, 5.794, 15.535], [4.497, 4.464, 21.812], [0.496, 7.957, 23.39], [4.494, 0.961, 21.814], [0.494, 4.456, 23.389], [8.981, 7.869, 19.314], [8.268, 2.576, 20.136], [4.45, 2.716, 23.768], [0.338, 3.852, 16.56], [3.934, 1.248, 16.625], [6.026, 10.355, 14.532], [0.315, 2.752, 19.228], [9.461, 1.064, 19.207], [5.145, 9.906, 16.355], [5.914, 3.998, 15.793], [9.74, 0.97, 21.802], [3.038, 2.729, 20.216], [9.745, 7.965, 21.806], [4.498, 7.956, 21.817], [9.698, 9.72, 23.76], [5.744, 4.466, 23.402], [8.331, 6.22, 22.295], [0.415, 6.907, 19.812], [7.216, 7.968, 22.009], [6.893, 2.717, 23.822], [6.89, 9.717, 23.819], [7.586, 6.402, 20.185], [0.37, 4.911, 19.932], [5.658, 5.526, 18.71], [1.967, 0.956, 21.998], [9.699, 6.214, 23.768], [4.394, 3.496, 17.133], [8.329, 2.72, 22.291], [3.083, 9.707, 22.296], [1.878, 4.517, 18.56], [5.456, 7.022, 20.069], [7.772, 7.762, 17.687], [9.742, 4.468, 21.806], [1.971, 7.955, 22.005], [7.215, 4.473, 22.011], [1.967, 4.456, 22.0], [0.582, 10.432, 19.599], [9.701, 2.716, 23.762], [5.746, 7.963, 23.404], [3.083, 2.708, 22.291], [2.426, 7.298, 17.653], [6.165, 0.792, 19.665], [3.604, 6.121, 20.154], [7.007, 8.543, 15.168], [5.858, 6.793, 13.694], [7.763, 0.832, 18.012], [8.308, 1.895, 16.23], [7.344, 2.543, 12.886], [2.979, 9.587, 20.23], [0.91, 10.313, 16.377], [9.053, 8.011, 16.009], [8.773, 8.236, 12.749], [9.725, 6.152, 15.72], [2.804, 9.701, 13.799], [6.356, 5.954, 15.737], [8.398, 9.672, 20.09], [9.455, 10.179, 13.187], [7.916, 0.688, 14.34], [1.241, 5.773, 12.193], [5.427, 1.747, 15.343]]}, "structure_after_r2SCAN": {"cell_angstrom": [10.5, 10.5, 29.0], "elements": "Si O O O O Si O Si O O O O O O O O Si O O O O Si Si O Si Si Si Si O O O O O O O O O Si O O O Si Si O O O Si O Si Si Si Si O O Si O O O O O O O Si Si O O Si Si O Si O O Hf O O O Hf O O Hf O Hf Hf Hf O O O Hf Hf Hf O O O O O O O O O O O Hf O Hf Hf O O O Hf Hf O Hf O Hf O O O O O Hf Hf O O O O O Hf O O O O Hf Hf O Hf O O O O O O O Hf Hf O La O O La O In In O In In O O In O O In O O O", "tags": "11111001100110100000000001110111011111111100100110011011011010110000000121211111112121121212121212212222112111111121222221222111221221112222122211111111111111111111", "positions_angstrom": [[1.259, 8.964, 10.936], [6.906, 4.509, 11.894], [8.964, 1.528, 11.748], [2.54, 7.914, 11.161], [4.166, 0.327, 10.277], [8.188, 0.898, 6.821], [1.486, 5.811, 5.173], [4.351, 1.213, 11.632], [8.587, 9.058, 10.409], [5.612, 6.841, 7.169], [10.018, 4.666, 8.432], [8.442, 3.499, 10.101], [0.16, 7.83, 10.549], [2.063, 1.444, 7.792], [1.655, 8.274, 14.907], [3.98, 1.221, 5.844], [5.26, 0.381, 6.415], [0.76, 6.857, 7.488], [5.217, 0.581, 8.015], [10.128, 4.132, 5.925], [8.543, 2.496, 7.148], [6.962, 6.324, 7.968], [1.515, 7.2, 6.082], [6.756, 0.891, 6.009], [4.861, 9.972, 9.123], [2.274, 6.285, 11.088], [9.652, 2.494, 10.608], [0.616, 2.803, 17.467], [9.312, 0.175, 5.847], [3.224, 0.784, 12.636], [8.642, 6.204, 10.801], [3.661, 5.52, 11.612], [3.102, 7.544, 6.295], [0.835, 9.652, 12.346], [4.3, 2.853, 11.372], [5.842, 0.975, 12.297], [6.212, 9.35, 9.725], [0.865, 4.254, 12.536], [1.541, 10.156, 9.88], [10.361, 1.646, 9.391], [6.679, 5.465, 9.341], [0.093, 4.962, 15.229], [1.259, 4.335, 5.886], [4.125, 8.691, 8.43], [1.824, 5.742, 9.632], [7.865, 5.227, 7.102], [2.407, 1.551, 6.162], [9.623, 9.627, 14.983], [9.156, 7.695, 11.164], [0.943, 5.465, 8.309], [9.067, 4.085, 7.181], [7.677, 9.167, 9.1], [9.979, 1.39, 16.973], [0.387, 9.993, 7.712], [2.316, 7.009, 15.692], [7.416, 3.258, 14.593], [1.448, 0.438, 5.466], [-0.144, 4.224, 13.766], [4.765, 4.299, 13.644], [7.754, 7.709, 8.4], [0.281, 3.426, 11.276], [8.077, 10.421, 8.167], [7.67, 4.905, 10.536], [3.788, 4.017, 12.387], [0.643, 8.482, 5.529], [5.111, 9.277, 6.09], [0.287, 9.986, 6.088], [4.492, 8.036, 6.973], [2.027, 2.975, 5.428], [0.948, 0.635, 8.713], [1.867, 4.512, 7.389], [2.308, 3.633, 12.894], [7.961, 9.49, 21.925], [3.99, 0.72, 18.228], [4.08, 9.484, 23.411], [9.999, 8.369, 17.595], [2.109, 0.664, 19.133], [3.923, 7.052, 15.384], [4.692, 8.895, 13.245], [5.544, 7.819, 16.48], [1.91, 1.828, 17.316], [1.372, 8.197, 18.691], [0.126, 0.729, 23.022], [7.007, 4.108, 18.907], [6.846, 0.742, 21.642], [8.968, 4.648, 18.599], [6.969, 3.38, 17.077], [5.378, 0.736, 23.035], [3.66, 3.958, 18.74], [2.718, 5.975, 21.931], [5.072, 8.205, 18.431], [1.271, 9.477, 23.449], [2.258, 0.527, 15.059], [4.08, 5.978, 23.412], [5.348, 2.944, 19.329], [1.273, 5.974, 23.449], [2.03, 9.734, 17.519], [6.526, 5.99, 23.463], [1.276, 2.475, 23.448], [1.598, 5.616, 15.196], [4.13, 4.234, 21.447], [0.129, 7.727, 23.026], [4.127, 0.732, 21.45], [0.128, 4.227, 23.025], [8.677, 7.666, 18.977], [7.885, 2.333, 19.807], [4.084, 2.486, 23.404], [-0.001, 3.666, 16.216], [3.687, 1.145, 16.309], [5.834, 10.259, 14.239], [0.042, 2.455, 19.054], [9.182, 0.826, 19.011], [4.866, 9.759, 15.987], [5.671, 3.869, 15.565], [9.373, 0.741, 21.438], [2.718, 2.503, 19.874], [9.378, 7.735, 21.442], [4.131, 7.726, 21.453], [9.331, 9.49, 23.396], [5.377, 4.237, 23.037], [7.964, 5.99, 21.93], [0.065, 6.658, 19.449], [6.849, 7.738, 21.645], [6.526, 2.488, 23.457], [6.523, 9.488, 23.454], [7.255, 6.185, 19.819], [0.075, 4.646, 19.57], [5.291, 5.31, 18.389], [1.6, 0.727, 21.634], [9.332, 5.985, 23.404], [4.078, 3.317, 16.788], [7.962, 2.491, 21.926], [2.716, 9.478, 21.932], [1.478, 4.19, 18.183], [5.086, 6.813, 19.708], [7.464, 7.608, 17.365], [9.375, 4.238, 21.441], [1.604, 7.725, 21.641], [6.848, 4.244, 21.646], [1.6, 4.226, 21.636], [0.292, 10.176, 19.295], [9.334, 2.486, 23.398], [5.379, 7.734, 23.04], [2.716, 2.478, 21.927], [2.15, 7.068, 17.3], [5.89, 0.645, 19.29], [3.2, 5.923, 19.782], [6.783, 8.433, 14.856], [5.623, 6.658, 13.406], [7.635, 0.593, 17.658], [8.102, 1.809, 15.992], [7.24, 2.5, 12.715], [2.687, 9.335, 19.888], [0.67, 10.172, 16.121], [8.784, 7.888, 15.695], [8.819, 8.075, 12.687], [9.448, 6.02, 15.482], [2.67, 9.564, 13.601], [6.08, 5.856, 15.492], [8.06, 9.465, 19.763], [9.291, 10.121, 13.0], [7.72, 0.626, 14.073], [1.119, 5.809, 12.114], [5.254, 1.634, 15.088]]}, "run_times": ["melt and quench of 2 cells with the learned potential PET-MAD, 64 runs (164 atoms): 2,007 to 5,425 s each on 4 vCPUs (AMD EPYC, Intel Xeon).", "r²SCAN relaxation, 127 runs (164 atoms): 134 to 1,088 s each on 16 vCPUs (AMD EPYC, Intel Xeon).", "HSE06 single point, 4 runs (164 atoms): 428 to 749 s each on 16 vCPUs (AMD EPYC)."]}